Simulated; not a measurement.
{"formula": "AgHg2AlTe4", "space_group": "I-42m", "property": "point defect", "of": {"defect": "F on Te's site"}, "method": {"name": "HSE06 supercell at one k-point, with the atoms held where r²SCAN+rVV10 left them after a search in PBEsol, and corrected for its size", "program": "VASP 6.6.1, with our DFT code for the band gap and the permittivities, and pydefect 0.10.1 for the correction", "known_error": "Twenty donors' levels were 0.13 eV from measured ones on average, but the eight deeper than 0.1 eV were 0.3 off and the worst 1.2."}, "notes": ["Charges from +1 to −3 were calculated, in a supercell of 48 atoms whose images lie 11.9 Å apart. There, at one mean-value k-point, away from Γ, VASP relaxed 22 defect structures with PBEsol, and then, with r²SCAN+rVV10, the best at each charge that the defect held. A relaxation stops, often at its first step in the second functional, once it is predicted to gain under 4 meV more in the first or 8 meV in the second, and that gain is counted. One that runs out of steps may have up to 50 meV left. The size correction (after Kumagai and Oba) uses a static permittivity of 14.5 to 18.3 by axis.", "Only the nearest neighbours are listed, so longer bonds may be left out.", "The remaining notes are on the crystal's structure and ground state.", "The ground state's two gaps alone don't show whether spin–orbit coupling has inverted the bands.", "r²SCAN+rVV10 puts Cu's and Ag's filled d levels too high, so such a compound's gap is typically 0.6 to 1.1 eV too narrow, and can close.", "With spin–orbit coupling a gap in r²SCAN+rVV10 is usually too narrow, unless the bands are inverted, so it needn't be nearer the real one than the gap without."], "caution": "Some of these results are doubtful; see the notes after them.", "structure": {"cell": {"a": 6.433, "c": 12.531}, "sites": [["Ag", "2a", 0, 0, 0], ["Hg", "4d", 0, 0.5, 0.25], ["Al", "2b", 0, 0, 0.5], ["Te", "8i", 0.2401, 0.2401, 0.3834]], "relaxed_in": "r²SCAN+rVV10", "starting_structure": "a calculated one from the Alexandria database"}, "values": {"host_band_gap_eV": 0.97, "stable_charges": [1, -1], "further_charges_may_be_stable": true, "transition_levels": [{"charges": "+1/-1", "above_valence_band_eV": 0.92, "below_conduction_band_eV": 0.05}]}, "ground_state": {"method": "r²SCAN+rVV10", "program": "our DFT code", "energy_above_hull_meV_per_atom": 2, "magnetic_order": "none"}, "notes_on_the_results": {"notes": ["VASP then ran HSE06 on three of the defect's structures and on the perfect cell, with the atoms held. Those are the states that were stable in r²SCAN or might become so, and the hybrid hasn't tested any other charge. The valence-band top is the perfect cell's highest level, moved by r²SCAN's step from its k-point to the true top, and the gap of 1.0 eV is HSE06's by our DFT code. These values leave out spin–orbit coupling, which narrows the ground state's gap by 0.21 eV.", "As the Fermi level rises through the gap, the defect's charge goes from +1 to −1. (+1/−1) lies 0.92 eV above the valence-band top and 0.05 eV below the conduction-band bottom. It takes more than one electron at once, but there the charge 0 lies 0.05 eV higher by a hydrogen-like estimate, so near that a negative U isn't shown.", "Counting from the valence-band top, the study from r²SCAN+rVV10's energies, in the same gap, has (+1/−1) at 0.55 eV.", "At a charge of +1, it has 1 Al at 1.67 Å, where Te had 1 Al at 2.63 Å, 1 Ag at 2.78 Å and 2 Hg at 2.82 Å (of which 1 Ag is now 3.70 Å away and 2 Hg are now 3.86 to 3.93 Å away), and lies 0.9 Å off the site. At a charge of −1, it has 1 Al at 1.68 Å and 2 Hg at 2.86 to 2.93 Å, where Te had 1 Al at 2.63 Å, 1 Ag at 2.78 Å and 2 Hg at 2.82 Å (of which 1 Ag is now 3.61 Å away), and lies 1.2 Å off the site, and 2 Hg atoms have moved 1.6 Å off their sites.", "The level (+1/−1) lies so near the conduction-band bottom that the charge −1 may not be stable."]}, "run_times": {"this_property": ["Our DFT code, r²SCAN single point, 2 runs (8 atoms): 5 s (32 k-points) and 15 s (147 k-points) on 4 vCPUs (AMD EPYC).", "Our DFT code, r²SCAN single point with band energies, 3 runs (8 atoms): from 11 s (75 k-points, bands at 4 k-points) to 24 s (5×5×5 k-mesh, bands at 61 k-points) on 4 vCPUs (AMD EPYC), summing to 50 s.", "Our DFT code, HSE06 single point with band energies (8 atoms, 75 k-points, bands at 2 k-points): 68 s on 16 vCPUs (AMD EPYC).", "Our DFT code, HSE06 single point (8 atoms, 75 k-points): 53 s on 16 vCPUs (AMD EPYC).", "Our DFT code, r²SCAN DFPT Γ-point phonons, permittivity and Born charges with their ground state (8 atoms, 147 k-points, further k-points of its own for the field's response): 84 s on 16 vCPUs (AMD EPYC).", "pydefect, finite-size charge corrections, 27 runs: 2 to 3 s each on 4 vCPUs (AMD EPYC), summing to 60 s.", "Its runs, timed or not, include those on the perfect crystal, and the semilocal search for the defect's structures."]}}